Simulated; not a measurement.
{"formula": "Y2MgPdO6", "space_group": "P2_1/c", "property": "dielectric response", "method": {"name": "r²SCAN perturbation theory, at 0 K", "program": "dft", "known_error": "In our tests against measurements, in r²SCAN, electronic permittivities over 5, in transition metals' compounds, were typically 16% too high (12 crystals), and static ones under 20 in those compounds were 13% off (10, mostly measured at room temperature)."}, "notes": ["The indices and the reflectance, at normal incidence, hold well below the gap and above the vibrations, and the polarisability is by Clausius and Mossotti's relation. A single permittivity is a mean over directions, and the single index and the reflectance follow from the mean electronic permittivity. The principal indices are listed lowest first, and the birefringence is their spread.", "Tensors have x along a and y in the plane of a and b, and a Born tensor is that of the atom at its site's listed position, with a row for each direction of the field. An element's sites are numbered in the structure's order.", "The listed frequencies are harmonic, at Γ and transverse, with each degenerate set given once. Stability away from Γ wasn't calculated.", "The remaining notes are on the crystal's structure and ground state.", "In our tests on compounds of Rh, Ir, Pd, Pt or Au with oxygen or a halogen, the gap in r²SCAN was typically 30 to 50% narrower than HSE06's, which may itself be too wide."], "caution": "Some of these results are doubtful; see the notes after them.", "structure": {"cell": {"a": 5.297, "b": 5.638, "c": 9.262, "beta": 124.62}, "sites": [["Y", "4e", 0.2697, 0.0723, 0.7491], ["Mg", "2a", 0, 0, 0], ["Pd", "2d", 0.5, 0, 0.5], ["O", "4e", 0.1364, 0.044, 0.2532], ["O", "4e", 0.2502, 0.6927, 0.0576], ["O", "4e", 0.3743, 0.1991, 0.06]], "relaxed_in": "r²SCAN", "starting_structure": "a calculated one from the Alexandria database"}, "values": {"static_permittivity": 15.9, "electronic_permittivity": 5.22, "ionic_permittivity": 10.7, "refractive_index": 2.29, "principal_refractive_indices": [2.264, 2.28, 2.312], "birefringence": 0.048, "reflectance_below_the_gap": 0.153, "electronic_polarisability_Å3_per_formula_unit": 15.9, "static_permittivity_tensor": [[16.5, 0, 0.2], [0, 14.3, 0], [0.2, 0, 16.8]], "electronic_permittivity_tensor": [[5.18, 0, -0.03], [0, 5.35, 0], [-0.03, 0, 5.15]], "born_charges_e": [{"site": "Y", "mean": 3.9, "tensor": [[4.02, -0.19, -0.35], [-0.37, 4.04, 0.14], [0.16, 0.62, 3.65]]}, {"site": "Mg", "mean": 2.52, "tensor": [[2.41, -0.4, 0.61], [0.44, 2.68, 0.06], [-0.53, 0.28, 2.47]]}, {"site": "Pd", "mean": 2.55, "tensor": [[2.54, -0.02, 0.12], [-0.19, 2.56, -0.11], [-0.02, 0.14, 2.55]]}, {"site": "O1", "mean": -2.14, "tensor": [[-2.22, -0.29, -0.42], [-0.41, -1.75, 0.29], [-0.38, 0.12, -2.45]]}, {"site": "O2", "mean": -2.14, "tensor": [[-2.41, 0.32, 0.11], [0.28, -2.13, -0.06], [0.22, 0.06, -1.9]]}, {"site": "O3", "mean": -2.15, "tensor": [[-1.87, -0.32, 0.3], [-0.28, -2.78, 0.51], [0.28, 0.42, -1.82]]}], "infrared_active_frequencies_cm-1": [93, 149, 150, 179, 180, 189, 191, 208, 224, 271, 301, 311, 314, 323, 328, 348, 358, 369, 376, 405, 429, 432, 452, 472, 474, 500, 517, 568, 572, 586, 596, 599, 618], "permittivity_that_each_adds": [0.0, 0.16, 1.17, 0.1, 1.41, 1.21, 1.32, 0.32, 0.74, 0.0, 0.25, 0.0, 0.13, 0.28, 0.12, 0.22, 0.02, 0.16, 0.13, 0.45, 0.02, 0.18, 0.41, 0.63, 0.09, 0.13, 0.01, 0.03, 0.36, 0.34, 0.0, 0.22, 0.03], "other_optical_frequencies_cm-1": [137, 142, 151, 154, 171, 218, 255, 272, 289, 312, 324, 342, 407, 418, 437, 458, 462, 514, 577, 578, 582, 620, 633, 638], "highest_polar_longitudinal_frequency_cm-1": 688}, "ground_state": {"method": "r²SCAN", "program": "dft", "energy_above_hull_meV_per_atom": 10, "magnetic_order": "none"}, "notes_on_the_results": {"notes": ["The k-mesh may be coarse for the vibrations. It wasn't refined further, since a small error in their forces would change the static permittivity by under 4%.", "Of the 10.7 that the ions add to the mean permittivity, 1.41 comes from the vibration at 180 cm⁻¹ (kinetic energy 69% Y, 16% O and 10% Pd), 1.32 from that at 191 cm⁻¹ (39% Pd, 38% Y and 16% O) and 1.21 from that at 189 cm⁻¹ (46% Y, 22% O, 21% Pd and 11% Mg). The lowest vibration that adds 0.1 or more is at 149 cm⁻¹ (77% Y and 11% Pd), and adds 0.16. The polar vibrations' mean frequency, weighted by what each adds and taken over inverse squares, is 219 cm⁻¹.", "The lowest optical vibration's kinetic energy is 59% Y, 22% O and 17% Pd, and the highest one's 100% O.", "The structure's symmetry forbids piezoelectricity."]}, "run_times": {"this_property": ["r²SCAN DFPT Γ-point phonons, permittivity and Born charges with their ground state (20 atoms, 72 k-points, further k-points of its own for the field's response): 3.1 min on 16 vCPUs (Intel Xeon)."]}}